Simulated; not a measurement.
{"formula": "CuMnAu2O6", "space_group": "C2/c", "property": "magnetic ground state among collinear orders", "method": {"name": "r²SCAN+U (U = 3 eV on Cu and 1.7 eV on Mn)", "program": "dft", "known_error": "On oxides and halides with a U in our tests, it told rightly whether a magnet has a net moment or is an antiferromagnet in 158 of 184, missed measured ordered moments by 0.3 μB on average, and gave an order to 10 of 11 that really have none. Its competing phases and elements may have used one too. Put on one zero, their energies agreed within 0.13 meV per atom in nine of ten, but about one magnetic run in fifty ended in another state."}, "notes": ["The moments are spins alone, and a site's is that within a sphere whose radius is about 0.4 of its atom's shortest bond.", "A label such as O1 counts that element's sites, in the structure's order.", "The values with spin–orbit coupling rest on a further run, with no atom moved and the spins started along c. All the others leave it out.", "In our tests on ten oxides and oxychlorides of divalent Cu, the gap in r²SCAN with a U missed measured ones by 0.4 eV on average, and was from 1.0 too narrow to 0.4 too wide.", "Where Cu is beyond divalent, the gap and the moments can be false: r²SCAN with a U gave both to LaCuO₃, whose films are paramagnetic metals (Wang et al., arXiv:2504.07369, 2025)."], "caution": "Some of these results are doubtful; see the notes after them.", "structure": {"cell": {"a": 9.844, "b": 9.395, "c": 4.982, "beta": 92.14}, "sites": [["Cu", "4e", 0, 0.0863, 0.25], ["Mn", "4e", 0, 0.5904, 0.25], ["Au", "8f", 0.2531, 0.1544, 0.7581], ["O", "8f", 0.1087, 0.2644, 0.9511], ["O", "8f", 0.1209, 0.0534, 0.5335], ["O", "8f", 0.102, 0.4451, 0.4394]], "relaxed_in": "r²SCAN+U (U = 3 eV on Cu and 1.7 eV on Mn)", "starting_structure": "a calculated one from the Alexandria database"}, "values": {"magnetic_order": "antiferromagnetic", "kind_of_order_is_decided_in_this_method": true, "net_moment_μB_per_formula_unit": 0.0, "site_moments_μB": {"Cu": [0.6, -0.6], "Mn": [2.76, -2.76], "O1": [0.05, -0.05]}, "with_spin_orbit": {"sizes_of_spin_moments_μB": {"Cu": 0.61, "Mn": 2.77}}, "without_it_on_the_same_k_points": {"sizes_of_spin_moments_μB": {"Cu": 0.6, "Mn": 2.76}}, "list_of_orders": [{"order": "the ground state's order (spins opposed in all of the Cu–Cu pairs at 2.98 Å, all of the Cu–Mn pairs at 3.93 Å and all at 4.93 Å)", "energy_meV_per_magnetic_atom": -14.9}, {"order": "spins opposed in all of the Cu–Cu pairs at 2.98 Å, none of the Cu–Mn pairs at 3.93 Å and all at 4.93 Å", "energy_meV_per_magnetic_atom": -12.3}, {"order": "spins opposed in all of the Cu–Cu pairs at 2.98 Å, all of the Cu–Mn pairs at 3.93 Å and none at 4.93 Å", "energy_meV_per_magnetic_atom": -8.4}, {"order": "Cu opposed to Mn (spins opposed in none of the Cu–Cu pairs at 2.98 Å, all of the Cu–Mn pairs at 3.93 Å and all at 4.93 Å)", "energy_meV_per_magnetic_atom": -5.6}, {"order": "parallel spins", "energy_meV_per_magnetic_atom": 0}]}, "ground_state": {"method": "r²SCAN+U", "program": "dft", "energy_above_hull_meV_per_atom": 133}, "notes_on_the_results": {"notes": ["By their coarse meshes of k-points, the list's energies can be several meV off.", "Spins are opposed in all of the Cu–Cu pairs at 2.97 Å and in all of the Mn–Mn pairs at 3.02 Å. The spins form alternating (1 0 −1) layers, 2.3 Å apart.", "This is the lowest state found from 13 collinear starts. The list's distances and energies, per Cu or Mn atom, are from rougher runs with fewer k-points, on the structure relaxed from parallel spins. With the two compared states relaxed and with the full k-points, this state lies 19.6 meV per Cu or Mn atom below parallel spins. The list leaves out further states, from −4.6 up. In the list, the states at −5.6 and 0 are metals.", "The electrons with a U may settle in several states, and this is the lowest that a search found in this cell.", "The ground state's band edges weren't searched for again with spin–orbit coupling, so its gap with that may be too wide."]}}